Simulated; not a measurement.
{"formula": "CoI2", "space_group": "P-3m1", "property": "relaxed structure and ground state", "method": {"name": "HSEsol", "program": "dft", "in_general": "The crystal is relaxed with density functional theory in a plane-wave PAW code, using HSEsol, a hybrid of PBEsol with a quarter of exact exchange at short range, with spin. DFT starts from a learned potential's guess (PET-MAD or PET-OMat) where that lies near the starting structure, and from the starting structure too where the guess goes far. A few collinear magnetic orders are tried wherever a moment survives, and the relaxation keeps the starting symmetry unless such an order lowers it. All this is at 0 K, for perfectly ordered crystals, without zero-point energy, spin–orbit coupling, a Hubbard U or long-range dispersion forces. Here r²SCAN relaxes each crystal first and searches its magnetic orders. HSEsol then relaxes it again on a coarser k-mesh, and its energy is corrected to the usual mesh by the change that r²SCAN shows between the two. In HSE06, where we tested it, that leaves an error of about 2 meV per atom in an insulator, and up to 20 in a metal. Where both functionals give a crystal no moments and a gap of over 0.15 eV, and r²SCAN shows that the coarser mesh displaces its structure, that is corrected in the same way.", "caveats": ["The hcp Co that was compared keeps the crystal's symmetry. In our tests in HSE06, a state of its d orbitals with lower symmetry lay up to 0.11 eV per atom below that, though still above fcc Co.", "HSEsol keeps HSE06's screening length, which HSE06's authors chose partly by its agreement with 13 solids' measured band gaps, and this crystal may have been among them."]}, "notes": ["The hcp Co that was compared keeps the crystal's symmetry. In our tests in HSE06, a state of its d orbitals with lower symmetry lay up to 0.11 eV per atom below that, though still above fcc Co."], "caution": "Some of these results are doubtful; see the notes after them.", "structure": {"cell": {"a": 4.005, "c": 6.823}, "sites": [["Co", "1a", 0, 0, 0], ["I", "2d", "1/3", "2/3", 0.2242]], "relaxed_in": "HSEsol", "starting_structure": "a calculated one from the Materials Project", "before_relaxation": {"space_group": "P-3m1", "cell": {"a": 3.892, "c": 6.634}, "sites": [["Co", "1a", 0, 0, 0], ["I", "2d", "1/3", "2/3", 0.2228]]}}, "values": {"volume_Å3_per_atom": 31.59, "density_g_per_cm3": 5.48, "formation_energy_eV_per_atom": -0.54, "band_gap_eV": 2.54, "magnetic_order": "antiferromagnetic", "net_spin_moment_μB_per_formula_unit": 0.0, "largest_atomic_spin_moment_μB": 2.6}, "measured": ["Measured at an unlisted temperature: a = 3.960 Å and c = 6.650 Å (Wyckoff, Crystal Structures, volume 1, 1963; COD 9009100). The relaxed volume is 5.0% larger. Only the cell is compared, since that entry's coordinates are uncertain."], "notes_on_the_results": {"notes": ["Relaxed CoI₂: space group P-3m1, 3 atoms in the primitive cell, 31.59 Å³ per atom, 5.48 g/cm³", "Neighbours: Co has 6 I at 2.77 Å [CoI₆ octahedron]. I has 3 Co at 2.77 Å.", "The strongest bonds, judged by their lengths, form layers, and the shortest contact between those is I–I at 4.42 Å.", "Formation energy: −0.540 eV per atom, from ferromagnetic fcc Co (space group Fm-3m; HSEsol puts this form 172 meV per atom lower than hcp Co) and solid I₂ (space group Cmce).", "Magnetism: antiferromagnetic, with no net moment. Spins are opposed in 1/3 of the Co–Co pairs at 4.00 Å. The spins form (012) layers 2.4 Å apart, two up and two down. The moments within atomic spheres, whose radii are about 0.4 of each atom's shortest bond and so grow with it, are Co ±2.60; I ±0.11 and ±0.04 μB. r²SCAN searched the magnetic orders from 23 collinear starts, and its best with opposed spins was then relaxed in HSEsol, as were parallel spins. In HSEsol it lies 10.4 meV per Co below them. The hybrid's coarser k-mesh shifts r²SCAN's own difference between the two by 9 meV per Co, and may shift the hybrid's by much of that. So that difference isn't given as the energy between orders.", "This order strains the crystal by up to 0.3%, which is averaged out in the structure above.", "r²SCAN had relaxed the crystal to 32.63 Å³ per atom.", "Band gap (HSEsol): 2.54 eV on the run's own k-mesh. The search for edges between its points didn't find this state of the orbitals again, so the gap may be smaller."], "on_the_method": {"caveats": ["The search for edges between its points didn't find this state of the orbitals again, so the gap may be smaller."]}}, "run_times": {"this_calculation": ["r²SCAN single point, 28 runs: from 3 s (3 atoms, 243 k-points, light settings) to 48 s (6 atoms, 144 k-points, spin-polarised, light settings) on 4 vCPUs, summing to 7.5 min.", "r²SCAN single point, 8 runs (12 atoms, spin-polarised): from 14 s (72 k-points, light settings) to 45 s (108 k-points) on 16 vCPUs, summing to 3.9 min.", "r²SCAN relaxation, 5 runs (spin-polarised): from 31 s (3 atoms, 450 k-points, 5 steps) to 2.4 min (6 atoms, 144 k-points, 10 steps) on 4 vCPUs, summing to 5.9 min.", "r²SCAN relaxation, 6 runs (spin-polarised): from 25 s (6 atoms, 288 k-points, 2 steps) to 8.8 min (12 atoms, 50 k-points, 12 steps) on 16 vCPUs, summing to 17 min.", "r²SCAN relaxation, with its SCF unconverged (12 atoms, 50 k-points, spin-polarised): 60 s on 16 vCPUs (AMD EPYC).", "HSEsol single point, 4 runs (spin-polarised): from 22 s (3 atoms, 4×4×4 k-mesh) to 5.5 min (12 atoms, 16 k-points) on 16 vCPUs, summing to 11 min.", "PBEsol+U single point, 4 runs (spin-polarised): from 2 s (3 atoms, 36 k-points) to 15 s (12 atoms, 8 k-points) on 4 vCPUs (AMD EPYC), summing to 28 s.", "PBEsol+U search for the lowest filling of the orbitals, 2 runs (spin-polarised, light settings): 4 s (3 atoms, 36 k-points) and 31 s (12 atoms, 8 k-points) on 4 vCPUs (AMD EPYC).", "HSEsol relaxation, 2 runs (spin-polarised): 69 s (3 atoms, 4×4×4 k-mesh, 6 steps) and 34 min (12 atoms, 16 k-points, 7 steps) on 16 vCPUs.", "r²SCAN single point with band energies, 2 runs (12 atoms, 108 k-points, spin-polarised): 56 s (bands at 47 k-points) and 94 s (bands at 116 k-points) on 16 vCPUs (AMD EPYC).", "HSEsol single point with band energies (12 atoms, 30 k-points, bands at 8 k-points, spin-polarised): 15 min on 16 vCPUs (AMD EPYC).", "Together these used 24 vCPU-hours."]}}